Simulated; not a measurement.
{"formula": "Na4UTe5", "space_group": "I4/m", "property": "band gap", "method": {"name": "HSE06, without phonons or spin–orbit coupling", "program": "dft", "known_error": "We have no test on such magnets, and in our tests on four magnetic dioxides of actinides HSE06 missed the measured gap by 0.3 eV on average."}, "notes": ["Whether the gap is direct is judged in the zone of the magnetic cell, which is twice as large as the crystal's primitive cell and folds its bands.", "HSE06 with spin–orbit coupling isn't set up here for magnets.", "Spin–orbit coupling, which is left out, splits a partly filled f shell, and may change this gap markedly.", "The remaining notes are on the crystal's structure and ground state.", "A partly filled 5f shell has several states in r²SCAN, and a calculation can end in one that is up to 0.1 eV per atom above the lowest, with another gap and another ranking of the magnetic orders. In our tests, r²SCAN's volumes for metals with moments on uranium ran from 4% too small to 7% too large.", "DFT can miss strong correlation in the 5f bands of uranium, so the real states at the Fermi level may be quite different.", "r²SCAN+rVV10 can give a metal moments that are too large, or that the real one lacks, and can choose the wrong order."], "caution": "Some of these results are doubtful; see the notes after them.", "structure": {"cell": {"a": 10.021, "c": 6.239}, "sites": [["Na", "8h", 0.1981, 0.4107, 0], ["U", "2a", 0, 0, 0], ["Te", "2b", 0, 0, 0.5], ["Te", "8h", 0.0919, 0.7208, 0]], "relaxed_in": "r²SCAN+rVV10", "starting_structure": "a calculated one from the Alexandria database"}, "values": {"band_gap_eV": 0.11, "gap_type": "indirect", "least_direct_gap_eV": 0.29, "band_gap_with_spin_orbit_eV": null}, "ground_state": {"method": "r²SCAN+rVV10", "program": "dft", "energy_above_hull_meV_per_atom": 90, "band_gap_eV": 0.0, "band_gap_with_spin_orbit_eV": 0.0, "magnetic_order": "antiferromagnetic"}, "notes_on_the_results": {"notes": ["HSE06's state is the lower of two that were found with the d or f orbitals filled differently, by 40 meV per atom.", "The remaining notes are on the crystal's structure and ground state.", "The ground state's moments on uranium are the spins alone, without the orbital moments that spin–orbit coupling brings. The real moments on uranium, and their order, may be quite different, and in many such metals they vanish.", "In its magnetic order, a distortion strains the crystal by up to 0.4%, which is averaged out in the structure that is given."]}, "run_times": {"this_property": ["HSE06 single point with band energies, 5 runs (20 atoms, 18 k-points, spin-polarised): from 15 min (bands at 15 k-points) to 29 min (bands at 13 k-points) on 32 vCPUs (Intel Xeon), summing to 98 min.", "PBEsol+U single point, 6 runs (20 atoms, 6 k-points, spin-polarised): 33 s to 3.9 min each on 4 vCPUs (Intel Xeon), summing to 8.3 min.", "PBEsol+U search for the lowest filling of the orbitals (20 atoms, 6 k-points, spin-polarised, light settings): 42 s on 4 vCPUs (Intel Xeon).", "Together these used 53 vCPU-hours."]}}